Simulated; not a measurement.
{"formula": "CsNpV2O8", "space_group": "C2/m", "property": "refractive index and optical absorption", "method": {"name": "r²SCAN by independent particles, moved to HSE06's gap, without excitons, local fields, phonons or spin–orbit coupling", "program": "dft", "known_error": "We have no test on magnets, and in our tests on 54 other crystals with direct gaps over 1.2 eV, it missed the refractive index measured below the gap by 3% on average."}, "notes": ["Spin–orbit coupling, which is left out, splits a partly filled f shell, and may change the gap and this spectrum markedly.", "The onsets share the error of HSE06's gap. We have no test on such magnets, and in our tests on four magnetic dioxides of actinides HSE06 missed the measured gap by 0.3 eV on average.", "The remaining notes are on the crystal's structure and ground state.", "A partly filled 5f shell has several states in r²SCAN, and a calculation can end in one that is up to 0.1 eV per atom above the lowest, with another gap and another ranking of the magnetic orders.", "The ground state's moments on neptunium are the spins alone, without the orbital moments that spin–orbit coupling brings. The real moments on neptunium, and their order, may be quite different, or they may vanish.", "r²SCAN puts the filled 5f levels of neptunium too high and the empty ones too low, so the real gap may be much wider than r²SCAN's, as it was by 1.5 to 2 eV in our tests of three dioxides.", "r²SCAN can choose the wrong magnetic order, or give one to a crystal that really has none."], "caution": "Some of these results are doubtful; see the notes after them.", "structure": {"cell": {"a": 10.079, "b": 5.777, "c": 8.281, "beta": 89.17}, "sites": [["Cs", "2a", 0, 0, 0], ["Np", "2c", 0, 0, 0.5], ["V", "4i", 0.3328, 0, 0.723], ["O", "4i", 0.1717, 0, 0.6575], ["O", "4i", 0.3327, 0, 0.9176], ["O", "8j", 0.0836, 0.2508, 0.3469]], "relaxed_in": "r²SCAN", "starting_structure": "a calculated one from the Alexandria database"}, "values": {"refractive_index_at_long_wavelengths": 1.89, "electronic_permittivity": 3.57, "refractive_index_at_589_nm": 1.97, "refractive_index_at_589_nm_by_polarisation": {"along b": 1.95, "nearly perpendicular to the ab plane": 1.95, "at 5° from a": 2.01}, "birefringence_at_long_wavelengths": 0.029, "birefringence_at_589_nm": 0.059, "abbe_number": null, "onset_of_direct_absorption_at_1_per_μm_eV": 2.61, "onset_above_band_gap_eV": 0.0, "onset_of_direct_absorption_at_10_per_μm_eV": 4.35, "direct_absorption_at_589_nm_per_μm": 0, "efficiency_of_an_ideal_solar_cell_0.5_μm_thick_by_direct_absorption_percent": 9.9}, "ground_state": {"method": "r²SCAN", "program": "dft", "energy_above_hull_meV_per_atom": 10, "magnetic_order": "ferromagnetic", "kind_of_order_is_decided_in_this_method": false}, "notes_on_the_results": {"notes": ["Every transition is moved up by 1.80 eV, which makes the least direct gap 2.61 eV, as in HSE06. That is also its band gap, to within 0.02 eV.", "The transition across r²SCAN's least direct gap, at Γ, is forbidden or nearly so: its Kane energy 2|p|²/m is under 0.01 eV. The first transition at that point whose mean Kane energy is 1 eV or more lies 1.73 eV higher.", "Some polarisation reaches 1 per μm at 2.61 eV, and at 4.29 eV all of them do, a spread of 1.69 eV. The first polarisation lies along a and the last at 12° from c, 80° apart. In between, the strongest absorption falls back to 1.7 per μm, at 3.92 eV.", "Up to 10 eV, the mean ε₂, smoothed by 0.1 eV, has 5 peaks, of which the lowest in energy and the most prominent are 0.51 at 2.8 eV, 2.5 at 5.2 eV, 3.5 at 6.6 eV and 4.6 at 8.7 eV.", "The mean index rises by 0.1206 from 656 to 486 nm, for an Abbe number of 8.0, which doesn't count, since the crystal absorbs at or near those wavelengths.", "Sunlight (AM1.5G) offers 5.0 mA/cm² above the band gap of 2.60 eV, of which a film 500 nm thick on a mirror, with no reflection at its front, absorbs 4.7. With only the radiative loss of a perfect absorber with that gap, a film's efficiency would be 9.9%. That is as uncertain as the absorption near the edge.", "The shift exceeds the gap that it corrects, so the strength of the absorption near the edge is uncertain. Where that absorption is strong, the index is uncertain too, even at long wavelengths. In a magnet one shift for all transitions is crude, and those within an ion's own shell, which colour many such crystals, are missing. With Np, spin–orbit coupling could lower the edge by anything from almost nothing to about 1.2 eV, and no value from this spectrum is corrected for that. If p, d or f levels of Np form a band edge, spin–orbit coupling mixes them, which can brighten a weak or forbidden transition, though not one that parity forbids, and can shrink the spread between polarisations. r²SCAN misplaces the f levels of Np, so the transitions from or to them are unreliable.", "The remaining notes are on the crystal's structure and ground state.", "The crystal's relaxation moved far from the starting structure.", "The magnetic order is undecided, since the lowest states are too close to rank with confidence."]}, "run_times": {"this_property": ["HSE06 single point with band energies, 2 runs (12 atoms, 36 k-points, bands at 3 k-points, spin-polarised): 3.8 to 5.9 min each on 16 vCPUs (Intel Xeon).", "PBEsol+U single point, 2 runs (12 atoms, 16 k-points, spin-polarised): 18 to 21 s each on 4 vCPUs (Intel Xeon).", "PBEsol+U search for the lowest filling of the orbitals (12 atoms, 16 k-points, spin-polarised, light settings): 1.9 min on 4 vCPUs (Intel Xeon).", "r²SCAN single point with independent-particle optics, 2 runs (12 atoms, 192 k-points, spin-polarised): 71 s (1 k-point for the optics, 40 empty bands) and 16 min (69 empty bands, k·p interpolation between the k-points) on 16 vCPUs (Intel Xeon).", "Together these used 7.3 vCPU-hours."]}}